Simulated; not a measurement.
{"material": "amorphous Zn₇₂In₂₃W₅ oxide", "family": "amorphous oxide semiconductors", "design": {"base": "Zn", "second": "W", "second_percent": 5, "third": "In", "third_percent": 23, "fourth": null, "fourth_percent": 0}, "nominal_atomic_percent": {"In": 10.38, "O": 54.85, "W": 2.26, "Zn": 32.51}, "method": "One cell of this glass, which learned potentials quenched from the melt and DFT then relaxed. One cell's values scatter about the glass's. Springs kept the hot anions from pairing. So fast a quench leaves more disorder than a real glass has, and the composition may really crystallise or unmix. VASP then calculated the cells in r²SCAN+rVV10 at one k-point, without spin. A cell counts as relaxed if no force is over 0.15 eV/Å. A learned potential proposes how the ions follow a strain or a field, and directions in which it slides are pinned. That can leave one cell's modulus a fifth too high. The moduli are Voigt's averages, an upper bound. Neighbours are counted within 1.32 times the cation's usual distance to its three nearest anions, and their means are over the cations. The mean bond length averages each kind of bond's median. The formation energy is from the elements' crystals and molecules, whose runs had their own cutoff and k-meshes, with no correction. The electrons' responses are plain r²SCAN's. ε∞ is from our DFT code, by perturbation theory on a 3×3×3 mesh, with the cells as VASP had relaxed them. The ions' part of κ is VASP's, with Born charges from a finite field at one k-point. The spectrum is VASP's, of independent electrons on a 3×3×3 mesh, with the empty bands raised by HSE06's shift. Tauc's line is fitted where α is 30,000 to 200,000 per cm, and no gap is given where it ends well below the cells' lowest transitions. The index is at 633 nm, from our DFT code's ε∞, with that spectrum's dispersion.", "check_against_measurements": {"summary": "Against measurements on dense films and bulk glasses of oxides and oxynitrides, this method's mean error, and its root-mean-square error in a change, were: density 1% low and 5% (45 cases); Young's modulus 18% low and 21% (29 cases); index 1% high and 3% (34 cases); dielectric constant κ 3% low and 37% (76 cases); Tauc gap 13% low and 23% (31 cases, and 1 with no value). Over amorphous materials of all sorts, they were 1% high and 2% for 50 bond lengths, and 1% high and 13% for 53 coordination numbers. No formation energy or thermal conductivity was compared. Those cases had ε∞ from VASP's finite field at one k-point, so the index and κ with our DFT code's ε∞ haven't been compared with measurements.", "properties": {"density": {"bar": "met", "least_change_taken_as_resolved": "12%"}, "Young's modulus": {"bar": "missed, with an error in a change of 21% (23% among films), against a bar of 11% and 64% for predicting no change", "least_change_taken_as_resolved": "26%"}, "refractive index": {"bar": "missed, with an error in a change of 4.1% among films, against a bar of 3.5% and 19% for predicting no change", "least_change_taken_as_resolved": "7%"}, "dielectric constant κ": {"bar": "missed, with an error in a change of 37% (45% among films), against a bar of 15% and 90% for predicting no change", "least_change_taken_as_resolved": "57%"}, "mean bond length": {"bar": "missed, with an error in a change of 2.7% among films, against a bar of 2% and 22% for predicting no change", "least_change_taken_as_resolved": "4%"}, "mean coordination number": {"bar": "missed, with an error in a change of 13% (15% among films), against a bar of 10% and 69% for predicting no change", "least_change_taken_as_resolved": "17%"}}}, "atoms_in_the_cell": {"In": 10, "O": 56, "W": 3, "Zn": 32}, "density_g_per_cm3": 6.137, "youngs_modulus_gpa": 91.987, "mean_coordination": 4.467, "mean_bond_length_angstrom": 2.014, "formation_energy_ev_per_atom": -1.677, "static_dielectric_constant": 13.906, "refractive_index": 2.14, "bulk_modulus_gpa": 94.305, "shear_modulus_gpa": 34.389, "electronic_dielectric_constant": 4.31, "hse06_gap_between_levels_at_gamma_ev": 2.555, "failures": [], "structure_from_the_learned_potential": {"cubic_cell_side_angstrom": 10.852, "positions_angstrom": {"In": [[1.779, 9.13, 9.781], [1.658, 9.105, 4.528], [8.939, 5.774, 7.392], [9.46, 8.074, 4.463], [0.475, 3.784, 0.617], [6.307, 5.129, 1.931], [0.455, 5.309, 4.898], [3.757, 3.536, 5.931], [8.364, 2.775, 1.355], [9.375, 10.598, 1.114]], "O": [[5.261, 9.043, 2.242], [2.484, 3.511, 1.28], [8.024, 0.937, 2.275], [8.629, 6.789, 9.225], [9.042, 7.763, 6.572], [5.969, 5.88, 8.456], [1.776, 0.039, 8.577], [6.501, 8.884, 8.641], [6.959, 6.698, 0.691], [4.205, 5.489, 2.08], [7.457, 5.168, 6.011], [5.414, 1.598, 1.356], [5.853, 8.386, 5.84], [9.982, 7.318, 0.898], [0.06, 5.034, 7.267], [6.773, 3.864, 0.273], [2.854, 4.905, 8.315], [10.258, 3.454, 5.04], [7.638, 10.738, 6.422], [5.813, 0.336, 3.972], [2.452, 4.785, 4.792], [1.392, 1.69, 4.477], [9.412, 1.511, 10.692], [10.443, 2.87, 2.408], [1.229, 7.251, 5.639], [9.518, 6.043, 4.206], [3.548, 7.764, 7.76], [0.39, 8.24, 3.081], [10.619, 9.815, 10.385], [9.402, 4.444, 0.676], [4.506, 5.625, 6.325], [0.643, 7.692, 8.755], [2.837, 0.325, 2.044], [7.566, 9.634, 0.511], [5.444, 2.803, 6.875], [4.503, 0.102, 7.489], [4.112, 2.754, 3.97], [0.844, 2.883, 9.649], [6.361, 6.632, 3.434], [8.218, 4.053, 8.541], [10.726, 9.64, 5.654], [8.247, 9.18, 3.292], [10.789, 0.186, 2.69], [1.065, 5.62, 2.59], [2.214, 2.488, 6.968], [3.734, 9.61, 10.244], [3.047, 10.485, 5.163], [9.248, 1.137, 4.754], [2.075, 8.104, 0.963], [3.465, 8.016, 4.138], [10.049, 1.549, 7.741], [1.227, 5.753, 10.823], [7.263, 3.621, 3.135], [6.855, 1.297, 9.088], [3.919, 2.159, 9.926], [4.024, 6.45, 10.121]], "W": [[0.715, 7.11, 1.641], [4.177, 6.184, 8.355], [10.652, 1.656, 3.723]], "Zn": [[9.587, 0.212, 6.48], [7.486, 8.872, 6.894], [3.087, 5.304, 0.511], [0.977, 5.709, 8.857], [3.091, 6.604, 5.407], [7.695, 10.846, 4.262], [3.022, 4.167, 3.04], [0.188, 3.028, 6.905], [4.905, 9.116, 7.43], [2.556, 2.95, 8.851], [3.788, 0.373, 9.27], [5.866, 2.196, 3.27], [6.154, 6.493, 5.355], [2.609, 0.55, 6.827], [8.641, 2.217, 8.988], [4.565, 7.258, 2.769], [7.171, 8.106, 2.034], [0.154, 8.211, 6.994], [3.688, 9.661, 1.3], [0.203, 1.007, 9.414], [6.981, 10.394, 9.737], [6.772, 7.417, 9.816], [6.607, 4.114, 7.464], [8.167, 5.144, 10.288], [3.438, 1.822, 1.015], [8.472, 4.383, 4.486], [6.291, 10.763, 1.851], [3.207, 1.02, 3.776], [6.198, 1.042, 7.132], [4.897, 9.516, 4.466], [9.811, 8.098, 9.908], [5.812, 2.372, 10.401]]}}, "structure_relaxed_by_dft": {"cubic_cell_side_angstrom": 10.825, "positions_angstrom": {"In": [[1.808, 9.1, 9.744], [1.645, 9.102, 4.466], [8.914, 5.76, 7.381], [9.441, 8.05, 4.441], [0.451, 3.755, 0.609], [6.294, 5.108, 1.927], [0.458, 5.298, 4.893], [3.748, 3.528, 5.918], [8.338, 2.767, 1.362], [9.364, 10.559, 1.135]], "O": [[5.265, 9.013, 2.24], [2.453, 3.481, 1.282], [7.99, 0.926, 2.272], [8.603, 6.802, 9.191], [9.025, 7.734, 6.543], [5.961, 5.884, 8.45], [1.796, 0.041, 8.561], [6.471, 8.873, 8.608], [6.938, 6.672, 0.68], [4.198, 5.451, 2.076], [7.439, 5.134, 6.015], [5.389, 1.581, 1.341], [5.834, 8.352, 5.816], [9.936, 7.318, 0.884], [0.058, 5.021, 7.241], [6.754, 3.856, 0.28], [2.835, 4.896, 8.282], [10.252, 3.429, 5.02], [7.613, 10.697, 6.395], [5.777, 0.339, 3.975], [2.454, 4.774, 4.799], [1.418, 1.681, 4.464], [9.388, 1.519, 10.693], [10.418, 2.848, 2.392], [1.221, 7.241, 5.603], [9.492, 6.021, 4.186], [3.511, 7.778, 7.781], [0.376, 8.211, 3.049], [10.615, 9.822, 10.355], [9.368, 4.461, 0.71], [4.494, 5.631, 6.338], [0.647, 7.68, 8.736], [2.808, 0.293, 2.049], [7.569, 9.604, 0.489], [5.43, 2.805, 6.855], [4.489, 0.12, 7.457], [4.109, 2.759, 3.957], [0.819, 2.889, 9.603], [6.362, 6.604, 3.426], [8.208, 4.064, 8.548], [10.704, 9.625, 5.627], [8.24, 9.165, 3.261], [10.754, 0.178, 2.709], [1.075, 5.607, 2.609], [2.21, 2.48, 6.944], [3.76, 9.604, 10.228], [3.046, 10.439, 5.148], [9.205, 1.149, 4.753], [2.074, 8.093, 0.953], [3.443, 7.996, 4.094], [10.021, 1.528, 7.74], [1.207, 5.739, 10.813], [7.248, 3.604, 3.131], [6.841, 1.31, 9.056], [3.904, 2.182, 9.911], [4.002, 6.407, 10.099]], "W": [[0.709, 7.068, 1.606], [4.16, 6.179, 8.321], [10.631, 1.667, 3.74]], "Zn": [[9.562, 0.21, 6.464], [7.469, 8.832, 6.881], [3.084, 5.25, 0.502], [0.973, 5.695, 8.832], [3.089, 6.603, 5.384], [7.669, 10.819, 4.248], [2.982, 4.159, 3.036], [0.196, 3.007, 6.918], [4.875, 9.104, 7.387], [2.545, 2.948, 8.824], [3.803, 0.396, 9.242], [5.857, 2.192, 3.259], [6.156, 6.46, 5.347], [2.594, 0.541, 6.796], [8.633, 2.229, 8.983], [4.562, 7.222, 2.755], [7.168, 8.086, 2.012], [0.165, 8.192, 6.971], [3.661, 9.591, 1.315], [0.205, 0.976, 9.409], [6.97, 10.378, 9.697], [6.733, 7.412, 9.79], [6.58, 4.106, 7.498], [8.146, 5.181, 10.292], [3.419, 1.798, 1.016], [8.446, 4.367, 4.478], [6.271, 10.73, 1.836], [3.246, 1.006, 3.767], [6.187, 1.043, 7.093], [4.893, 9.472, 4.442], [9.781, 8.113, 9.867], [5.795, 2.378, 10.365]]}}, "run_times": ["r²SCAN response to a field in our DFT code, 4 runs (95 to 101 atoms): 27 to 33 s each on one H100."]}